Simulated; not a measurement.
{"material": "CoAl(110) on MoB₂(10−14) (rhombohedral MoB₂ structure)", "family": "metal films on borides", "design": {"metal": "CoAl(110)", "substrate": "MoB2(10-14)"}, "interface": "CoAl(110) on MoB₂(10−14) (rhombohedral MoB₂ structure)", "metal_structure": "caesium chloride", "model": "A clean film on a clean face, at 0 K. It is strained to a common cell with at least six of its atoms to a layer, and never to a smaller one or a multiple of that, even where the two lattices match, so it usually meets the face at many different sites. The work of adhesion is the work to part them, or twice the metal's surface energy if that is less. The contact angle follows from it by the Young–Dupré equation.", "method": "r²SCAN+rVV10 with PAW at 450 eV, in the DFT code. The learned potential PET-MAD searched for the face's reconstruction and the film's placing, and DFT relaxed the lowest that it found, with the ceramic's lower half held and the film's outer layers rigid. There is no dipole correction. Each material's crystal and surface energy, and an insulator's band edges, were calculated once beforehand, and aren't among this design's timed runs.", "check_against_measurements": {"summary": "The work of adhesion was compared with published wetting, mostly read at second hand (Samsonov 1973, Passerone 2006 and 2007, and others). Nearly all is of liquid drops, whose works were divided by 0.78, the median ratio of the liquids' measured tensions to the calculated surface energies. On 18 pairs, changes were 1.21 J/m² off, against 1.36 for predicting none. All 18 were calculated to wet fully, though 13 were measured at over 90°, perhaps on oxidised faces. Each value is then twice the metal's surface energy, whatever the substrate. With one disputed pair, Cu on TiB₂, the method is no better than predicting no change. The height is unchecked. Those pairs are all on TiB₂, ZrB₂ and HfB₂, so the other borides are unchecked, as are films of Sb, Bi and compounds.", "properties": {"work of adhesion": {"bar": "missed, with an error in a change of 1.21 J/m² where at most 0.45 was allowed, and 55% of signs right where 80% were needed", "least_change_taken_as_resolved": "1.3 J/m²"}}}, "warnings": ["The film is perfectly ordered, and none of its elements is let gather at a face. Its contact angle is only formal."], "work_of_adhesion_J_per_m2": 3.7, "work_to_part_J_per_m2": 3.7, "work_to_part_before_sides_relax_J_per_m2": 4.39, "work_to_part_by_PET_MAD_J_per_m2": 3.22, "given_back_as_sides_relax_J_per_m2": {"film": 0.34, "ceramic": 0.36}, "contact_angle_degrees": 67, "metal_surface_energy_J_per_m2": 2.67, "ceramic_surface_energy_mean_of_both_faces_J_per_m2": 2.72, "first_layer_above_highest_ceramic_atom_angstrom": 1.66, "first_layer_to_nearest_ceramic_atom": {"Al–B": {"least_angstrom": 2.26, "mean_angstrom": 2.41, "film_atoms": 6, "film_atoms_near_the_least": 5, "near_means_within_angstrom": 0.35}, "Al–Mo": {"least_angstrom": 2.55, "mean_angstrom": 2.81, "film_atoms": 6, "film_atoms_near_the_least": 4, "near_means_within_angstrom": 0.35}, "Co–B": {"least_angstrom": 2.1, "mean_angstrom": 2.18, "film_atoms": 6, "film_atoms_near_the_least": 6, "near_means_within_angstrom": 0.35}, "Co–Mo": {"least_angstrom": 2.43, "mean_angstrom": 2.67, "film_atoms": 6, "film_atoms_near_the_least": 4, "near_means_within_angstrom": 0.35}}, "in_the_top_angstrom_of_a_cell_of_the_bare_face": "4 B and 2 Mo", "area_angstrom2": 70.2, "film_principal_strains": [0.0681, -0.0251], "angle_as_laid_between_film_shortest_in_plane_bond_and_face_shortest_repeat_degrees": 14.5, "k_mesh": [3, 3, 1], "crystals": ["MoB₂ is indexed in R-3m, with a = 3.010 Å, c = 20.848 Å, as DFT relaxed it. It started from the Materials Project's entry mp-2331, which PET-MAD relaxed first.", "CoAl is indexed in Pm-3m, with a = 2.818 Å, as DFT relaxed it. It started from the Materials Project's entry mp-284, which PET-MAD relaxed first."], "structure_relaxed_by_PET_MAD": {"cell_angstrom": [[-8.332, 0.0, 0.0], [3.261, -8.419, 0.0], [0.0, 0.0, 26.704]], "elements": ["B", "B", "B", "Mo", "Mo", "Mo", "B", "B", "B", "B", "B", "B", "Mo", "Mo", "Mo", "B", "B", "B", "B", "B", "B", "Mo", "Mo", "Mo", "B", "B", "B", "B", "B", "B", "Mo", "Mo", "Mo", "B", "B", "B", "B", "B", "B", "Mo", "Mo", "Mo", "B", "B", "B", "B", "B", "B", "Mo", "Mo", "Mo", "B", "B", "B", "B", "B", "B", "Mo", "Mo", "Mo", "B", "B", "B", "B", "B", "B", "Mo", "Mo", "Mo", "B", "B", "B", "Al", "Al", "Al", "Al", "Al", "Al", "Co", "Co", "Co", "Co", "Co", "Co", "Al", "Al", "Al", "Al", "Al", "Al", "Co", "Co", "Co", "Co", "Co", "Co", "Al", "Al", "Al", "Al", "Al", "Al", "Co", "Co", "Co", "Co", "Co", "Co", "Al", "Al", "Al", "Al", "Al", "Al", "Co", "Co", "Co", "Co", "Co", "Co"], "positions_angstrom": [[0.429, -6.287, 5.642], [-0.658, -3.481, 5.642], [-1.745, -0.674, 5.642], [1.458, -4.276, 5.605], [0.371, -1.469, 5.605], [2.545, -7.082, 5.605], [-3.638, -7.864, 5.5], [-4.725, -5.057, 5.5], [-5.812, -2.251, 5.5], [-3.693, -6.271, 6.03], [-4.78, -3.465, 6.03], [-5.867, -0.658, 6.03], [-1.596, -7.073, 6.47], [-2.683, -4.266, 6.47], [-3.77, -1.46, 6.47], [-0.494, -5.031, 6.341], [-1.581, -2.225, 6.341], [0.593, -7.838, 6.341], [0.823, -4.522, 7.714], [-0.264, -1.716, 7.714], [1.91, -7.328, 7.714], [-4.208, -8.085, 7.805], [-5.295, -5.278, 7.805], [-6.382, -2.472, 7.805], [-3.097, -6.041, 7.842], [-4.184, -3.234, 7.842], [-5.271, -0.428, 7.842], [-2.194, -7.305, 8.647], [-3.281, -4.498, 8.647], [-4.368, -1.692, 8.647], [-1.04, -5.244, 8.709], [-2.128, -2.438, 8.709], [0.047, -8.051, 8.709], [1.189, -5.994, 8.776], [0.102, -3.188, 8.776], [-0.985, -0.382, 8.776], [-4.781, -8.311, 10.046], [-5.87, -5.503, 10.036], [-6.966, -2.69, 10.04], [-3.632, -6.257, 10.139], [-4.721, -3.444, 10.126], [-5.817, -0.635, 10.144], [-1.414, -7.003, 10.205], [-2.5, -4.198, 10.21], [-3.578, -1.391, 10.202], [-1.633, -5.476, 11.023], [-2.703, -2.67, 11.025], [-0.548, -8.28, 11.011], [0.603, -6.218, 11.037], [-0.485, -3.416, 11.048], [-1.565, -0.604, 11.056], [-5.493, -6.97, 11.085], [-6.606, -4.159, 11.053], [-7.681, -1.363, 11.111], [-4.232, -6.474, 12.425], [-5.352, -3.674, 12.369], [-6.41, -0.87, 12.452], [-2.032, -7.245, 12.475], [-3.128, -4.45, 12.462], [-4.21, -1.643, 12.42], [-0.942, -5.223, 12.644], [-2.063, -2.425, 12.711], [0.154, -8.016, 12.644], [0.052, -6.471, 13.375], [-1.164, -3.695, 13.562], [-2.21, -0.84, 13.392], [1.065, -4.398, 13.172], [-0.008, -1.61, 13.224], [2.216, -7.229, 13.186], [-3.906, -7.978, 13.525], [-5.129, -5.125, 13.311], [-6.113, -2.407, 13.351], [-3.948, -5.824, 15.098], [-3.672, -9.956, 15.353], [-6.745, -5.791, 15.322], [-6.521, -9.988, 15.387], [-9.56, -5.693, 15.112], [-9.317, -9.983, 15.235], [-5.476, -3.654, 15.062], [-5.164, -7.982, 15.324], [-8.316, -3.553, 15.308], [-8.056, -7.939, 14.958], [-11.031, -3.673, 15.179], [-2.491, -7.788, 15.245], [-4.101, -3.682, 17.18], [-3.824, -7.864, 17.267], [-6.84, -3.666, 17.219], [-6.649, -7.868, 17.22], [-9.671, -3.662, 17.247], [-9.384, -7.851, 17.176], [-5.332, -5.791, 17.212], [-5.107, -9.976, 17.296], [-8.161, -5.74, 17.211], [-7.923, -9.977, 17.236], [-10.912, -5.761, 17.186], [-2.316, -9.964, 17.25], [-3.968, -5.765, 19.211], [-3.726, -9.974, 19.211], [-6.746, -5.765, 19.211], [-6.504, -9.974, 19.211], [-9.523, -5.765, 19.211], [-9.281, -9.974, 19.211], [-5.478, -3.66, 19.211], [-5.236, -7.87, 19.211], [-8.255, -3.66, 19.211], [-8.013, -7.87, 19.211], [-11.033, -3.66, 19.211], [-2.458, -7.87, 19.211], [-4.089, -3.66, 21.204], [-3.847, -7.87, 21.204], [-6.866, -3.66, 21.204], [-6.624, -7.87, 21.204], [-9.644, -3.66, 21.204], [-9.402, -7.87, 21.204], [-5.357, -5.765, 21.204], [-5.115, -9.974, 21.204], [-8.134, -5.765, 21.204], [-7.892, -9.974, 21.204], [-10.912, -5.765, 21.204], [-2.337, -9.974, 21.204]]}, "structure_relaxed_by_DFT": {"cell_angstrom": [[-8.332, 0.0, 0.0], [3.261, -8.419, 0.0], [0.0, 0.0, 26.704]], "elements": ["B", "B", "B", "Mo", "Mo", "Mo", "B", "B", "B", "B", "B", "B", "Mo", "Mo", "Mo", "B", "B", "B", "B", "B", "B", "Mo", "Mo", "Mo", "B", "B", "B", "B", "B", "B", "Mo", "Mo", "Mo", "B", "B", "B", "B", "B", "B", "Mo", "Mo", "Mo", "B", "B", "B", "B", "B", "B", "Mo", "Mo", "Mo", "B", "B", "B", "B", "B", "B", "Mo", "Mo", "Mo", "B", "B", "B", "B", "B", "B", "Mo", "Mo", "Mo", "B", "B", "B", "Al", "Al", "Al", "Al", "Al", "Al", "Co", "Co", "Co", "Co", "Co", "Co", "Al", "Al", "Al", "Al", "Al", "Al", "Co", "Co", "Co", "Co", "Co", "Co", "Al", "Al", "Al", "Al", "Al", "Al", "Co", "Co", "Co", "Co", "Co", "Co", "Al", "Al", "Al", "Al", "Al", "Al", "Co", "Co", "Co", "Co", "Co", "Co"], "positions_angstrom": [[0.429, -6.287, 5.642], [-0.658, -3.481, 5.642], [-1.745, -0.674, 5.642], [1.458, -4.276, 5.605], [0.371, -1.469, 5.605], [2.545, -7.082, 5.605], [-3.638, -7.864, 5.5], [-4.725, -5.057, 5.5], [-5.812, -2.251, 5.5], [-3.693, -6.271, 6.03], [-4.78, -3.465, 6.03], [-5.867, -0.658, 6.03], [-1.596, -7.073, 6.47], [-2.683, -4.266, 6.47], [-3.77, -1.46, 6.47], [-0.494, -5.031, 6.341], [-1.581, -2.225, 6.341], [0.593, -7.838, 6.341], [0.823, -4.522, 7.714], [-0.264, -1.716, 7.714], [1.91, -7.328, 7.714], [-4.208, -8.085, 7.805], [-5.295, -5.278, 7.805], [-6.382, -2.472, 7.805], [-3.097, -6.041, 7.842], [-4.184, -3.234, 7.842], [-5.271, -0.428, 7.842], [-2.194, -7.305, 8.647], [-3.281, -4.498, 8.647], [-4.368, -1.692, 8.647], [-1.04, -5.244, 8.709], [-2.128, -2.438, 8.709], [0.047, -8.051, 8.709], [1.189, -5.994, 8.776], [0.102, -3.188, 8.776], [-0.985, -0.382, 8.776], [-4.807, -8.318, 10.038], [-5.899, -5.511, 10.028], [-6.994, -2.698, 10.032], [-3.64, -6.256, 10.13], [-4.726, -3.442, 10.119], [-5.821, -0.638, 10.136], [-1.432, -7.012, 10.198], [-2.512, -4.201, 10.196], [-3.588, -1.391, 10.187], [-1.63, -5.471, 11.0], [-2.7, -2.666, 10.997], [-0.543, -8.278, 10.992], [0.588, -6.223, 11.026], [-0.496, -3.41, 11.025], [-1.566, -0.609, 11.04], [-5.492, -6.968, 11.074], [-6.606, -4.157, 11.046], [-7.679, -1.363, 11.093], [-4.236, -6.486, 12.403], [-5.358, -3.67, 12.35], [-6.431, -0.859, 12.429], [-2.04, -7.251, 12.461], [-3.122, -4.445, 12.43], [-4.218, -1.646, 12.383], [-0.936, -5.215, 12.616], [-2.062, -2.421, 12.671], [0.166, -8.005, 12.626], [0.052, -6.464, 13.371], [-1.176, -3.693, 13.542], [-2.208, -0.837, 13.375], [1.075, -4.403, 13.168], [-0.015, -1.621, 13.218], [2.223, -7.21, 13.191], [-3.907, -7.978, 13.496], [-5.118, -5.12, 13.287], [-6.121, -2.394, 13.331], [-3.966, -5.815, 15.11], [-3.686, -9.958, 15.346], [-6.769, -5.795, 15.322], [-6.538, -9.988, 15.375], [-9.58, -5.717, 15.115], [-9.338, -9.989, 15.2], [-5.512, -3.653, 15.059], [-5.169, -7.974, 15.292], [-8.33, -3.56, 15.274], [-8.082, -7.947, 14.931], [-11.034, -3.68, 15.139], [-2.512, -7.813, 15.209], [-4.111, -3.69, 17.151], [-3.834, -7.866, 17.243], [-6.857, -3.675, 17.197], [-6.667, -7.875, 17.194], [-9.687, -3.669, 17.221], [-9.403, -7.86, 17.151], [-5.347, -5.8, 17.192], [-5.123, -9.981, 17.267], [-8.184, -5.749, 17.191], [-7.943, -9.984, 17.207], [-10.93, -5.762, 17.18], [-2.325, -9.978, 17.224], [-3.982, -5.77, 19.186], [-3.74, -9.98, 19.186], [-6.759, -5.77, 19.186], [-6.517, -9.98, 19.186], [-9.537, -5.77, 19.186], [-9.295, -9.98, 19.186], [-5.491, -3.666, 19.186], [-5.25, -7.875, 19.186], [-8.269, -3.666, 19.186], [-8.027, -7.875, 19.186], [-11.046, -3.666, 19.186], [-2.472, -7.875, 19.186], [-4.103, -3.666, 21.179], [-3.861, -7.875, 21.179], [-6.88, -3.666, 21.179], [-6.638, -7.875, 21.179], [-9.658, -3.666, 21.179], [-9.416, -7.875, 21.179], [-5.37, -5.77, 21.179], [-5.129, -9.98, 21.179], [-8.148, -5.77, 21.179], [-7.906, -9.98, 21.179], [-10.925, -5.77, 21.179], [-2.351, -9.98, 21.179]]}, "notes_on_the_results": {"warnings": ["The ceramic's top, from which the height is taken, is at its highest B, and 0.21 Å above the bare face's. Of the atoms in its outer 1 Å, 3 of 12 B have risen by 0.14 to 0.31 Å and 4 of 12 B have sunk by 0.14 to 0.20 Å. The rest have kept their heights within 0.1 Å."]}, "run_times": ["search of a film's placings with PET-MAD (120 atoms): 66 s on 16 vCPUs (Intel Xeon).", "r²SCAN+rVV10 relaxation of a slab, 5 runs (48 to 120 atoms): 19 to 281 s each on 16 vCPUs (AMD EPYC, Intel Xeon)."]}